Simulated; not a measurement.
{"formula": "LaScAl", "space_group": "P4/nmm", "property": "plasma frequency and Fermi velocity", "method": {"name": "r²SCAN", "program": "The DFT code and BoltzTraP2 26.3.1", "known_error": "In our tests on 28 metals, its plasma frequencies missed the measured ones by 13% in the median and were mostly too high, most of all in the magnets Fe and FeSn, at 1.7 and 2.6 times the measured."}, "notes": ["BoltzTraP2 interpolated the bands from 315 irreducible k-points. The sums over the Fermi surface are at 300 K, without spin–orbit coupling. The plasma frequency is Drude's, unscreened. All electrons are taken to have one mean free path λ, which isn't calculated. Correlations that make electrons heavier are left out.", "These are the figures of the magnetic order that is given, and can change much with that order.", "The remaining notes are on the crystal's structure and ground state.", "r²SCAN can give a metal moments that are too large, or that the real one lacks, and can choose the wrong order."], "caution": "The crystal's structure or ground state is in some doubt; see the notes after the results.", "structure": {"origin_choice": 2, "cell": {"a": 3.555, "c": 12.624}, "sites": [["La", "2c", 0.25, 0.25, 0.137], ["Sc", "2c", 0.25, 0.25, 0.4234], ["Al", "2c", 0.25, 0.25, 0.6971]], "relaxed_in": "r²SCAN", "starting_structure": "a calculated one from the Alexandria database"}, "values": {"plasma_frequency_eV": 3.17, "rms_fermi_velocity_1e5_m_per_s": 3.72, "resistivity_times_mean_free_path_1e-16_ohm_m2": 20.4, "lowest_plasma_frequency_eV": 1.69, "highest_plasma_frequency_eV": 3.7, "resistivity_times_mean_free_path_along_best_axis_1e-16_ohm_m2": 15.7, "resistivity_times_mean_free_path_along_worst_axis_1e-16_ohm_m2": 51.3, "spin_polarisation_of_current_percent": 10}, "ground_state": {"method": "r²SCAN", "program": "dft", "energy_above_hull_meV_per_atom": 82, "magnetic_order": "ferromagnetic", "kind_of_order_is_decided_in_this_method": false}, "notes_on_the_results": {"notes": ["The plasma frequency is 3.70 eV in the ab plane and 1.69 along c, with a root mean square of 3.17.", "The resistivity times λ is 15.7 × 10⁻¹⁶ Ω m² in the ab plane and 51.3 along c, with a harmonic mean of 20.4.", "The mean plasma frequency is 2.35 eV for the majority spin and 2.13 eV for the minority spin, which add in squares. In these sums the two spins have 0.44 and 0.30 states per eV and atom, with root-mean-square velocities of 3.56 and 3.95 × 10⁵ m/s. With one relaxation time, the current's spin polarisation is 10%, in favour of the majority spin.", "The remaining notes are on the crystal's structure and ground state.", "The magnetic order is undecided, since the lowest states are too close to rank with confidence."]}, "run_times": {"this_property": ["r²SCAN single point with band energies, 5 runs (6 atoms, 576 k-points, spin-polarised): from 9 s (bands at 60 k-points) to 35 s (bands at 320 k-points) on 16 vCPUs, summing to 88 s.", "BoltzTraP2, band interpolation and Boltzmann transport, 3 runs (6 atoms): from 4 s (11 bands, 60 irreducible k-points) to 6 s (12 bands, 315 irreducible k-points) on 4 vCPUs (AMD EPYC), summing to 15 s.", "Together these used 24 vCPU-minutes."]}}